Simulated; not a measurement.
{"material": "amorphous SiO₂/largely crystalline HfO₂ with an oxide layer of 75% Sr and 25% Sc", "family": "dipole layers between amorphous silica and largely crystalline hafnia", "design": {"dopant": "Sc", "codopant": "Sr", "share": 75}, "added_cations_1e14_per_cm2": {"Sc": 1.81, "Sr": 5.44}, "method": "Learned potentials made this structure. NEP89 quenched the two films, and PET-MAD relaxed them, and then, with every mass set to 25 u, melted the middle of the stack at 5000 K, held it at 3200 K for 4.5 ps, cooled it to 1400 K in 9 ps and then to 100 K, and relaxed it. r²SCAN at 500 eV (PAW, Γ point, dipole correction) then relaxed it for up to 12 steps, towards 0.12 eV/Å. Atoms tagged 0 stayed where the potentials put them, and those tagged 2 moved as one body. The undoped stacks' and crystalline oxides' values were calculated beforehand in the DFT code, with the same PAW files. A threshold shift is the vacuum step of a blank, which is the same stack with a layer of HfO₂, less this stack's.", "check_against_measurements": "This method missed its check: for six elements, differences between mean shifts were 0.32 V off, where 0.25 was allowed and predicting no change gives 0.44. That supports a large change's direction, and not its size. The other quantities are unchecked. Measured with Sc alone, in other stacks: −0.05 V for a whole film of its oxide, with fixed charge taken out (Adachi et al., ECS Transactions 11(4), 157, 2007). Measured with Sr alone, in other stacks: the most negative of five caps of unknown dose (Kirsch et al., Applied Physics Letters, 2008), whose shifts were 0.25 to 0.6 V in size (Sivasubramani et al., VLSI Symposium 2007).", "limits": "There is no silicon channel, gate metal or fixed charge, and the layer was put at the interface by hand. The potentials have no explicit long-range electrostatics. PET-MAD's energies favour large dipoles more than r²SCAN's do, so it probably exaggerates differences between layers. The slab's free faces can set its gap. The melt's height is fixed by an assumed volume for each oxide, which the added thickness mostly repeats.", "note": "This is one small glass. Its step scatters from glass to glass by 0.6 to 1.2 V, depending on the layer, so only the mean of many is a prediction. A state's shares are as the DFT code divides it among the atoms, and another division would give other shares.", "zero_of_the_shifts": "The blank only adds HfO₂ to HfO₂, which should shift nothing, yet its vacuum step lies 0.26 ± 0.05 V from that of the stack with no layer, for an unknown cause. So the zero of these shifts is unsure by about that much, and those from the blank were mostly more negative than the measured ones.", "threshold_shift_of_all_cells_V": {"mean": -0.955, "standard_error": 0.077, "cells": 127, "mean_from_the_stack_with_no_layer": -0.691}, "r2SCAN": {"vacuum_step_hafnia_less_silica_eV": -0.485, "slab_gap_eV": 3.983, "highest_filled_state_shares": {"Si": 0.02, "O": 0.96, "Hf": 0.01, "Sr": 0.01, "Sc": 0.0}, "lowest_empty_state_shares": {"Si": 0.0, "O": 0.41, "Hf": 0.59, "Sr": 0.0, "Sc": 0.0}, "threshold_shift_V": -1.042, "largest_force_left_eV_per_angstrom": 0.058, "dopants": {"Sc": {"effective_coordination_number": 5.04, "oxygen_bond_angstrom": 2.087, "share_of_its_oxygens_on_Si": 0.64, "share_of_its_oxygens_on_Hf": 0.64}, "Sr": {"effective_coordination_number": 5.64, "oxygen_bond_angstrom": 2.592, "share_of_its_oxygens_on_Si": 0.59, "share_of_its_oxygens_on_Hf": 0.48}}, "Si_O_Si_bridges": 40, "oxygens_on_one_Si": 16, "O_O_bonds": 0}, "structure_from_the_learned_potentials": {"cell_angstrom": [10.5, 10.5, 29.0], "elements": "Si O O O O O O O O O Si O Si O O Si Si Si O O O O Si O O O O O Si O O Si O O O Si Si O O O O O O O O Si O Si O O Si Si Si O Si Si Si Si O O Si O O Si O O O Si O O Si O O O Hf Hf Hf O O Hf Hf O O O O Hf O O O Hf O O Hf O O O Hf O O Hf Hf Hf O Hf O O O O Hf O Hf O O O Hf Hf O O O O Hf O Hf O Hf O O O O Hf O O O O O O O Hf O O O O Hf Hf Sr O O O Sr Sc Sr O Sr O O O O Sr Sr O Sc", "tags": "10111111100010110000100100100100111111000100100010111111100011001100011121121111111122221112121212122121122122222111212221212212122211211121122211111111111111111", "positions_angstrom": [[4.314, 3.974, 11.559], [1.604, 3.578, 8.657], [8.715, 1.622, 9.916], [0.385, 3.002, 10.757], [0.911, 7.244, 12.678], [8.235, 9.618, 9.774], [7.479, 10.044, 13.583], [4.5, 5.553, 10.914], [5.011, 9.632, 10.853], [5.848, 6.997, 9.02], [1.526, 3.075, 7.124], [8.261, 9.441, 5.393], [8.114, 8.581, 13.426], [1.726, 1.472, 7.059], [1.454, 5.046, 13.86], [0.569, 8.384, 13.767], [8.939, 3.014, 6.039], [4.393, 4.19, 7.066], [9.164, 0.213, 7.516], [5.529, 4.785, 6.008], [2.571, 9.76, 10.208], [5.599, 0.946, 6.221], [9.341, 0.075, 5.898], [0.786, 9.736, 12.867], [7.541, 5.536, 7.577], [2.897, 3.779, 6.46], [4.526, 6.529, 14.132], [0.413, 10.182, 5.636], [8.28, 0.438, 8.836], [9.681, 5.136, 12.674], [4.138, 5.215, 8.299], [7.196, 8.347, 6.025], [1.422, 5.24, 11.059], [8.64, 8.265, 11.914], [0.457, 0.546, 9.769], [10.162, 1.601, 10.689], [1.142, 9.624, 9.467], [5.773, 3.326, 11.436], [1.435, 9.415, 7.876], [3.192, 10.084, 5.988], [8.231, 4.339, 5.336], [9.966, 1.242, 12.241], [5.116, 2.912, 7.762], [6.744, 0.899, 8.551], [8.431, 6.935, 9.752], [7.1, 5.345, 6.018], [7.702, 2.66, 7.063], [7.386, 6.855, 8.521], [1.497, 8.626, 15.033], [7.171, 6.848, 5.337], [1.671, 3.831, 10.262], [4.46, 6.297, 9.462], [5.714, 7.328, 14.875], [9.493, 8.361, 14.302], [4.055, 9.282, 9.624], [9.039, 8.332, 10.368], [0.585, 0.793, 13.395], [1.708, 10.411, 6.62], [7.702, 8.119, 7.554], [9.097, 1.572, 5.247], [6.578, 3.42, 15.473], [3.746, 3.855, 13.075], [4.488, 10.1, 8.217], [6.295, 1.896, 7.36], [0.107, 8.479, 9.995], [5.104, 8.85, 15.108], [5.653, 8.899, 6.043], [4.717, 10.113, 6.608], [10.487, 3.394, 6.55], [3.152, 3.29, 10.619], [0.707, 5.604, 12.54], [3.607, 7.682, 9.433], [4.738, 5.977, 23.753], [3.434, 1.016, 16.242], [7.018, 9.181, 18.326], [6.177, 9.48, 22.226], [1.543, 5.834, 18.053], [5.59, 5.965, 20.084], [2.469, 4.048, 18.443], [10.202, 0.775, 19.547], [4.349, 7.735, 19.884], [4.965, 3.646, 15.295], [5.787, 2.537, 20.117], [0.142, 5.948, 20.014], [2.296, 5.979, 23.701], [0.926, 2.479, 22.221], [9.989, 9.478, 23.752], [5.062, 0.73, 21.935], [3.502, 2.037, 19.114], [6.882, 2.684, 18.284], [7.816, 4.531, 19.092], [10.311, 7.729, 21.938], [4.68, 0.594, 19.759], [5.063, 7.728, 21.939], [0.474, 2.557, 20.15], [10.312, 4.23, 21.936], [3.602, 2.186, 14.488], [2.296, 2.479, 23.694], [10.477, 4.5, 17.728], [8.842, 4.227, 23.33], [6.18, 2.478, 22.231], [9.697, 4.093, 19.491], [9.989, 5.978, 23.752], [9.876, 7.88, 19.549], [0.531, 9.479, 20.177], [5.062, 4.227, 21.938], [2.338, 0.726, 21.739], [8.73, 2.132, 18.902], [0.927, 5.979, 22.226], [2.296, 9.482, 23.699], [3.59, 4.226, 23.327], [7.547, 2.481, 23.708], [7.59, 4.224, 21.745], [8.047, 7.327, 18.657], [4.078, 4.21, 19.682], [6.599, 5.878, 18.049], [7.59, 0.734, 21.746], [2.261, 3.288, 15.713], [7.589, 7.728, 21.744], [4.737, 9.478, 23.75], [3.59, 0.727, 23.324], [7.484, 9.551, 16.459], [6.176, 5.977, 22.228], [5.406, 7.771, 18.174], [3.591, 7.727, 23.328], [7.547, 9.482, 23.699], [8.899, 9.753, 18.895], [2.34, 4.23, 21.74], [5.938, 9.35, 20.199], [8.841, 7.728, 23.328], [9.99, 2.477, 23.75], [10.311, 0.728, 21.934], [4.982, 0.9, 13.753], [10.414, 1.126, 14.798], [4.738, 2.476, 23.753], [6.092, 0.625, 18.349], [2.609, 6.239, 16.48], [2.323, 2.198, 17.447], [7.547, 5.98, 23.701], [0.789, 0.938, 17.884], [0.534, 7.71, 17.996], [2.339, 7.728, 21.744], [0.927, 9.479, 22.225], [8.842, 0.728, 23.329], [10.052, 3.702, 14.95], [6.713, 1.904, 16.17], [3.087, 6.23, 19.431], [3.53, 9.494, 19.242], [3.145, 8.784, 16.772], [6.292, 0.078, 15.201], [9.965, 9.796, 16.388], [7.303, 4.188, 16.75], [7.334, 5.137, 12.397], [5.271, 4.223, 18.16], [7.518, 3.618, 14.191], [6.999, 7.43, 13.76], [2.124, 1.333, 13.312], [6.46, 1.005, 11.688], [3.514, 9.457, 12.908], [6.324, 6.552, 16.136], [3.215, 5.162, 14.867]]}, "structure_after_r2SCAN": {"cell_angstrom": [10.5, 10.5, 29.0], "elements": "Si O O O O O O O O O Si O Si O O Si Si Si O O O O Si O O O O O Si O O Si O O O Si Si O O O O O O O O Si O Si O O Si Si Si O Si Si Si Si O O Si O O Si O O O Si O O Si O O O Hf Hf Hf O O Hf Hf O O O O Hf O O O Hf O O Hf O O O Hf O O Hf Hf Hf O Hf O O O O Hf O Hf O O O Hf Hf O O O O Hf O Hf O Hf O O O O Hf O O O O O O O Hf O O O O Hf Hf Sr O O O Sr Sc Sr O Sr O O O O Sr Sr O Sc", "tags": "10111111100010110000100100100100111111000100100010111111100011001100011121121111111122221112121212122121122122222111212221212212122211211121122211111111111111111", "positions_angstrom": [[4.399, 3.886, 11.429], [1.604, 3.578, 8.657], [8.758, 1.632, 9.884], [0.476, 2.946, 10.776], [1.034, 7.164, 12.534], [8.269, 9.612, 9.764], [7.579, 9.927, 13.494], [4.53, 5.493, 10.873], [5.076, 9.559, 10.817], [5.848, 6.997, 9.02], [1.526, 3.075, 7.124], [8.261, 9.441, 5.393], [8.213, 8.468, 13.344], [1.726, 1.472, 7.059], [1.544, 4.954, 13.762], [0.647, 8.286, 13.608], [8.939, 3.014, 6.039], [4.393, 4.19, 7.066], [9.164, 0.213, 7.516], [5.529, 4.785, 6.008], [2.609, 9.748, 10.201], [5.599, 0.946, 6.221], [9.341, 0.075, 5.898], [0.77, 9.649, 12.727], [7.541, 5.536, 7.577], [2.897, 3.779, 6.46], [4.651, 6.349, 13.872], [0.413, 10.182, 5.636], [8.28, 0.438, 8.836], [9.771, 5.096, 12.565], [4.138, 5.215, 8.299], [7.196, 8.347, 6.025], [1.545, 5.182, 10.996], [8.76, 8.201, 11.846], [0.48, 0.522, 9.747], [10.2, 1.576, 10.67], [1.181, 9.608, 9.466], [5.864, 3.273, 11.275], [1.435, 9.415, 7.876], [3.192, 10.084, 5.988], [8.231, 4.339, 5.336], [9.998, 1.2, 12.212], [5.116, 2.912, 7.762], [6.744, 0.899, 8.551], [8.469, 6.916, 9.705], [7.1, 5.345, 6.018], [7.702, 2.66, 7.063], [7.386, 6.855, 8.521], [1.626, 8.541, 14.835], [7.171, 6.848, 5.337], [1.753, 3.762, 10.244], [4.464, 6.286, 9.459], [5.813, 7.124, 14.672], [9.597, 8.185, 14.201], [4.084, 9.259, 9.614], [9.093, 8.31, 10.306], [0.663, 0.696, 13.296], [1.708, 10.411, 6.62], [7.702, 8.119, 7.554], [9.097, 1.572, 5.247], [6.772, 3.189, 15.192], [3.811, 3.689, 12.925], [4.488, 10.1, 8.217], [6.295, 1.896, 7.36], [0.154, 8.438, 9.93], [5.19, 8.622, 14.985], [5.653, 8.899, 6.043], [4.717, 10.113, 6.608], [10.487, 3.394, 6.55], [3.242, 3.194, 10.493], [0.801, 5.534, 12.453], [3.604, 7.664, 9.419], [5.077, 5.686, 23.439], [3.639, 0.817, 16.052], [7.264, 8.881, 18.056], [6.516, 9.189, 21.912], [1.797, 5.565, 17.819], [5.88, 5.674, 19.787], [2.74, 3.8, 18.208], [10.442, 0.481, 19.309], [4.63, 7.446, 19.614], [5.169, 3.437, 15.044], [6.09, 2.236, 19.814], [0.42, 5.656, 19.709], [2.635, 5.688, 23.387], [1.265, 2.188, 21.907], [10.328, 9.187, 23.438], [5.401, 0.438, 21.621], [3.758, 1.774, 18.862], [7.152, 2.42, 17.983], [8.083, 4.238, 18.778], [10.65, 7.438, 21.624], [4.952, 0.325, 19.47], [5.402, 7.436, 21.625], [0.763, 2.27, 19.84], [10.651, 3.938, 21.623], [3.732, 2.014, 14.31], [2.635, 2.188, 23.38], [10.746, 4.193, 17.452], [9.181, 3.936, 23.016], [6.518, 2.187, 21.917], [9.951, 3.794, 19.212], [10.328, 5.687, 23.438], [10.13, 7.597, 19.268], [0.796, 9.186, 19.881], [5.401, 3.936, 21.624], [2.677, 0.435, 21.425], [9.0, 1.847, 18.604], [1.266, 5.688, 21.912], [2.635, 9.191, 23.385], [3.929, 3.935, 23.013], [7.886, 2.19, 23.394], [7.929, 3.933, 21.432], [8.32, 7.038, 18.329], [4.367, 3.934, 19.4], [6.86, 5.607, 17.747], [7.929, 0.443, 21.432], [2.453, 3.104, 15.539], [7.928, 7.437, 21.431], [5.076, 9.186, 23.436], [3.929, 0.436, 23.01], [7.668, 9.274, 16.191], [6.515, 5.686, 21.914], [5.674, 7.487, 17.907], [3.93, 7.436, 23.014], [7.886, 9.191, 23.385], [9.141, 9.465, 18.636], [2.679, 3.939, 21.426], [6.227, 9.086, 19.905], [9.18, 7.437, 23.014], [10.329, 2.186, 23.436], [10.65, 0.437, 21.62], [5.082, 0.685, 13.615], [10.55, 1.026, 14.725], [5.076, 2.185, 23.439], [6.311, 0.329, 18.018], [2.858, 6.074, 16.276], [2.502, 1.964, 17.247], [7.886, 5.688, 23.387], [1.046, 0.604, 17.663], [0.788, 7.441, 17.728], [2.678, 7.437, 21.43], [1.266, 9.188, 21.911], [9.181, 0.437, 23.015], [10.134, 3.6, 14.842], [6.903, 1.696, 15.932], [3.359, 5.96, 19.169], [3.808, 9.209, 19.01], [3.225, 8.6, 16.616], [6.358, -0.135, 15.103], [10.124, 9.627, 16.202], [7.591, 3.96, 16.415], [7.437, 5.032, 12.247], [5.544, 3.933, 17.867], [7.655, 3.316, 13.866], [7.096, 7.306, 13.585], [2.212, 1.181, 13.165], [6.567, 0.955, 11.677], [3.603, 9.286, 12.848], [6.46, 6.255, 15.849], [3.368, 4.986, 14.661]]}, "run_times": ["melt and quench of 2 cells with the learned potential PET-MAD, 64 runs (161 atoms): 1,983 to 5,101 s each on 4 vCPUs (AMD EPYC, Intel Xeon).", "r²SCAN relaxation, 127 runs (161 atoms): 94 to 748 s each on 16 vCPUs (AMD EPYC, Intel Xeon).", "HSE06 single point, 4 runs (161 atoms): 388 to 964 s each on 16 vCPUs (AMD EPYC, Intel Xeon)."]}